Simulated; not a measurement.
{"formula": "KTl2RuBr8", "space_group": "P2/m", "property": "magnetic ground state among collinear orders", "method": {"name": "r²SCAN+rVV10", "program": "dft", "known_error": "On oxides and halides that come out as metals without a U in our tests, it told rightly whether a magnet has a net moment or is an antiferromagnet in 25 of 44, and gave moments to 32 of 38 that have no magnetic order. Its competing phases and elements may have used any of our builds. Put on one zero, their energies agreed within 0.13 meV per atom in nine of ten, but about one magnetic run in fifty ended in another state."}, "notes": ["The values leave out spin–orbit coupling."], "caution": "Some of these results are doubtful; see the notes after them.", "values": {"magnetic_order": "none", "kind_of_order_is_decided_in_this_method": true, "net_moment_μB_per_formula_unit": 0.0}, "structure": {"cell": {"a": 6.213, "b": 8.898, "c": 7.105, "beta": 110.8}, "sites": [["K", "1a", 0, 0, 0], ["Tl", "2k", 0, 0.251, 0.5], ["Ru", "1b", 0, 0.5, 0], ["Br", "2m", 0.3013, 0, 0.7042], ["Br", "2n", 0.2445, 0.5, 0.7916], ["Br", "4o", 0.2501, 0.3037, 0.2263]], "relaxed_in": "r²SCAN+rVV10", "starting_structure": "a calculated one from the Alexandria database"}, "ground_state": {"method": "r²SCAN+rVV10", "program": "dft", "energy_above_hull_meV_per_atom": 70}, "notes_on_the_results": {"notes": ["The crystal's strongest bonds, judged by their lengths, formed layers before its relaxation, and now form a three-dimensional network.", "No lower state came from starting with parallel or opposed spins.", "In our runs, under 1% of the halogen-rich crystals that began from a measured structure were metals without moments. So the real crystal may distort, split its valences or take moments, and have a gap, though HSE06 seldom opened one in such a metal's own structure."]}}